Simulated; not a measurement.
{"formula": "C17H16O4S", "space_group": "Cc", "property": "Bader charges", "method": {"name": "r²SCAN+rVV10, with Bader's analysis of the density", "program": "our DFT code", "known_error": "In our tests on over 100 crystals, our DFT code's and VASP's mean charges of an element differed by 0.01 e in the median, and by about 0.3 e at most, in perchlorates, where our DFT code's match a calculation with all the electrons."}, "notes": ["Sites are numbered by element in the order of the structure's list, and are given only where an element's atoms differ by 0.05 e or more.", "A Bader charge is not an oxidation state: in a salt it's usually smaller, and in an alloy it also counts how the atoms share the space.", "Our own script averages the atoms' charges, and gives any maximum of the density on a bond between two like atoms of a non-metal or metalloid to those atoms.", "The remaining notes are on the crystal's structure and ground state.", "In a crystal of molecules, the gap in r²SCAN+rVV10 was typically 35 to 45% narrower than by G₀W₀ in our tests."], "structure": {"cell": {"a": 16.872, "b": 10.538, "c": 8.667, "beta": 107.88}, "sites": [["C", "4a", 0, 0.0048, 0], ["C", "4a", 0.0051, 0.3438, 0.1079], ["C", "4a", 0.0228, 0.4733, 0.1177], ["C", "4a", 0.0585, 0.0909, 0.1256], ["C", "4a", 0.0996, 0.1224, 0.6729], ["C", "4a", 0.1378, 0.011, 0.1773], ["C", "4a", 0.1503, 0.2783, 0.5034], ["C", "4a", 0.1539, 0.2295, 0.6547], ["C", "4a", 0.2047, 0.3738, 0.49], ["C", "4a", 0.2124, 0.2777, 0.7933], ["C", "4a", 0.2637, 0.4203, 0.6281], ["C", "4a", 0.2675, 0.3719, 0.7796], ["C", "4a", 0.3522, 0.2264, 0.2145], ["C", "4a", 0.3771, 0.1136, 0.6663], ["C", "4a", 0.3949, 0.0157, 0.1744], ["C", "4a", 0.4315, 0.1993, 0.6318], ["C", "4a", 0.4678, 0.06, 0.1496], ["H", "4a", 0.0327, 0.1007, 0.2267], ["H", "4a", 0.0799, 0.5077, 0.0993], ["H", "4a", 0.0803, 0.1357, 0.7813], ["H", "4a", 0.1039, 0.2436, 0.3958], ["H", "4a", 0.1784, 0.0345, 0.2983], ["H", "4a", 0.2003, 0.4116, 0.3713], ["H", "4a", 0.2147, 0.2406, 0.9113], ["H", "4a", 0.2366, 0.0447, 0.1111], ["H", "4a", 0.3073, 0.4935, 0.6196], ["H", "4a", 0.3143, 0.4082, 0.886], ["H", "4a", 0.2995, 0.27, 0.2417], ["H", "4a", 0.3201, 0.1467, 0.6855], ["H", "4a", 0.3565, 0.2611, 0.0983], ["H", "4a", 0.4094, 0.2485, 0.3103], ["H", "4a", 0.415, 0.2989, 0.6219], ["H", "4a", 0.4828, 0.16, 0.1554], ["O", "4a", 0.0241, 0.1166, 0.5337], ["O", "4a", 0.178, 0.024, 0.0576], ["O", "4a", 0.3366, 0.0928, 0.2069], ["O", "4a", 0.4414, 0.4673, 0.3852], ["S", "4a", 0.0775, 0.2454, 0.0553]], "relaxed_in": "r²SCAN+rVV10", "starting_structure": "a measured one from the Crystallography Open Database"}, "values": {"mean_charges_e": {"C": 0.17, "H": 0.1, "O": -1.18, "S": 0.1}, "charges_of_unlike_sites_e": {"C1": 1.65, "C2": -0.19, "C3": 0.0, "C4": -0.12, "C5": 0.4, "C6": 0.57, "C7": -0.03, "C8": -0.03, "C9": -0.04, "C10": -0.05, "C11": -0.04, "C12": -0.04, "C13": 0.43, "C14": 0.0, "C15": 0.47, "C16": 0.0, "C17": -0.01, "H1": 0.1, "H2": 0.07, "H3": 0.08, "H4": 0.06, "H5": 0.09, "H6": 0.06, "H7": 0.06, "H8": 0.63, "H9": 0.05, "H10": 0.06, "H11": 0.06, "H12": 0.08, "H13": 0.03, "H14": 0.08, "H15": 0.06, "H16": 0.07, "O1": -1.11, "O2": -1.2, "O3": -1.17, "O4": -1.24}, "mean_basin_volumes_Å3": {"C": 10.1, "H": 6.1, "O": 15.9, "S": 25.3}}, "ground_state": {"method": "r²SCAN+rVV10", "program": "our DFT code", "energy_above_hull_meV_per_atom": 206, "magnetic_order": "none"}, "notes_on_the_results": {"notes": ["The basins leave out 2% of the cell, where the density is under 0.001 electrons per bohr³.", "The remaining notes are on the crystal's structure and ground state.", "Its volume ends 6% smaller than in the measured structure from which it began. The calculation leaves out thermal and zero-point expansion."]}, "run_times": {"this_property": ["Our DFT code, r²SCAN+rVV10 single point with Bader charges (76 atoms, 60 k-points): 60 s on 16 vCPUs (Intel Xeon)."]}}